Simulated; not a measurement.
{"formula": "Ba3SnO", "space_group": "Pm-3m", "property": "electron–phonon coupling and superconductivity", "method": {"name": "An attempt at harmonic phonons and their coupling to the electrons by linear response in r²SCAN, without spin–orbit coupling", "program": "dft", "known_error": "In our tests, several metals that have been made had an imaginary phonon in PBEsol, and of the 48 that didn't, three had one in r²SCAN."}, "notes": ["The second relaxation and the linear response have no dispersion forces."], "caution": "The crystal's structure or ground state is in some doubt; see the notes after the results.", "values": {"electron_phonon_coupling_lambda": null, "superconducting_temperature_K": null}, "structure": {"cell": {"a": 5.436}, "sites": [["Ba", "3c", 0, 0.5, 0.5], ["Sn", "1a", 0, 0, 0], ["O", "1b", 0.5, 0.5, 0.5]], "relaxed_in": "r²SCAN+rVV10", "starting_structure": "a measured one from the Crystallography Open Database"}, "ground_state": {"method": "r²SCAN+rVV10", "program": "dft", "energy_above_hull_meV_per_atom": 0, "magnetic_order": "none"}, "notes_on_the_results": {"notes": ["No value is given. In r²SCAN it has an imaginary harmonic phonon, of 2.0i meV at q = (0.5, 0.5, 0.5) in the reciprocal axes of the cell that is given. The crystal may distort, or be held by its atoms' own motion, or the functional may be wrong. A mode this small can also come from too few k-points. Over the three modes of that frequency, Ba has 100% of the atoms' mean square displacement. Of the mean square motion between Ba and its nearest neighbours (O), nearly all is across the bonds. There were 3 runs, in which the phonons' mesh, the k-points and the Fermi surface's mesh stood for supercells of the following widths. At 16, 33 and 98 Å, some phonons came out imaginary between the calculated wavevectors. At 19, 38 and 114 Å, a calculated phonon was imaginary, at 2.0i meV. At 19, 57 and 114 Å, the same happened. For the linear response, the crystal was first relaxed again in r²SCAN, where its volume is 1.8% larger.", "The remaining notes are on the crystal's structure and ground state.", "The ground state's bands, in r²SCAN+rVV10, touch or overlap only slightly, and that functional can close a real gap."]}, "run_times": {"this_property": ["r²SCAN single point, 2 runs (5 atoms): 5 s (54 k-points) and 12 s (9×9×9 k-mesh) on 4 vCPUs.", "r²SCAN relaxation (5 atoms, 256 k-points, 4 steps): 8 s on 4 vCPUs (AMD EPYC).", "r²SCAN DFPT electron–phonon coupling with its ground state, Boltzmann resistivity and Eliashberg equations, stopped early after an imaginary phonon, 2 runs (5 atoms): 16 min (256 k-points, 32-point q-mesh) and 30 min (6×6×6 k-mesh, 3×3×3 q-mesh) on 16 vCPUs (AMD EPYC).", "r²SCAN DFPT electron–phonon coupling with its ground state, Boltzmann resistivity and Eliashberg equations, stopped early after an imaginary phonon (5 atoms, 864 k-points, 32-point q-mesh): 30 min on 60 vCPUs (Intel Xeon).", "Together these used 43 vCPU-hours."]}}